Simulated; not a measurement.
{"formula": "CuScTe2", "space_group": "R3m", "property": "spin–orbit splittings at the band edges", "method": {"name": "r²SCAN with spin–orbit coupling", "program": "dft", "known_error": "In our tests on 11 semiconductors with no atom heavier than tellurium, r²SCAN's split-off energies were typically 5% under the measured ones (in Carrier and Wei, arXiv:cond-mat/0403409), while its gaps are usually too narrow, and its spin splittings have had only one test against measurement (Sakano et al., arXiv:1205.3005)."}, "notes": ["The bands, and so the gap, were made self-consistent with spin–orbit coupling, with no atom moved.", "The remaining notes are on the crystal's structure and ground state.", "r²SCAN+rVV10 puts Cu's and Ag's filled d levels too high, so such a compound's gap is typically 0.6 to 1.1 eV too narrow, and can close.", "With spin–orbit coupling a gap in r²SCAN+rVV10 is usually too narrow, so it needn't be nearer the real one than the gap without."], "structure": {"cell": {"a": 4.172, "c": 20.705}, "sites": [["Cu", "3a", 0, 0, 0], ["Sc", "3a", 0, 0, 0.135], ["Te", "3a", 0, 0, 0.3793], ["Te", "3a", 0, 0, 0.8772]], "relaxed_in": "r²SCAN+rVV10", "starting_structure": "a guess, made by putting other elements into another crystal's structure, and relaxing or resizing it with learned potentials"}, "values": {"r²SCAN_gap_without_the_coupling_eV": 0.18, "r²SCAN_gap_with_the_coupling_eV": 0.0}, "ground_state": {"method": "r²SCAN+rVV10", "program": "dft", "energy_above_hull_meV_per_atom": 8, "magnetic_order": "none"}, "notes_on_the_results": {"notes": ["With the coupling any gap is under 0.05 eV in this functional, so there are no band edges to tell of.", "HSE06 with the coupling keeps a gap, of 0.40 eV."]}, "run_times": {"this_property": ["r²SCAN single point, 2 runs (4 atoms): 5 s (108 k-points) and 8 s (392 k-points) on 4 vCPUs (AMD EPYC).", "r²SCAN single point with band energies, 2 runs (4 atoms, 256 k-points): 9 s (bands at 20 k-points) and 14 s (bands at 150 k-points) on 4 vCPUs (AMD EPYC).", "r²SCAN+SOC single point with band energies (4 atoms, 196 k-points, with a search for the band edges over many further k-points): 10 s on 16 vCPUs (AMD EPYC).", "Together these used 5.1 vCPU-minutes."]}}